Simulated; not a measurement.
{"formula": "Pd7AuAs2", "space_group": "I4/mmm", "property": "optical response and colour of a metal", "method": {"name": "r²SCAN", "program": "dft", "known_error": "In our tests on 21 metals, its reflectance near 633 nm missed the measured one by 4 percentage points in the median, but by 19 to 28 in copper, TiN and AuAl₂, and in an earlier test by 38 in VN."}, "notes": ["The spectrum is that of independent particles, without local fields or spin–orbit coupling. The free electrons' damping isn't calculated, but taken as 0.1 eV. The transitions between bands are smeared by 0.1 eV, and their lifetimes, which would smooth peaks and dips, are left out.", "A reflectance is a flat surface's at normal incidence, and the colour is that of its mirror reflection in daylight. They and ε are means over polarisations. The film is free-standing and has that mean ε, and the sunlight is AM1.5G. The sphere is far smaller than the wavelength, and a value for a range is a mean over photon energy.", "The lowest plasmon is taken as the first energy at which ε₁ rises through zero with an ε₂ under 2, or under 5 if that zero is sharp."], "structure": {"cell": {"a": 4.024, "c": 20.051}, "sites": [["Pd", "2a", 0, 0, 0], ["Pd", "4d", 0, 0.5, 0.25], ["Pd", "8g", 0, 0.5, 0.1004], ["Au", "2b", 0, 0, 0.5], ["As", "4e", 0, 0, 0.1711]], "relaxed_in": "r²SCAN", "starting_structure": "a calculated one from the Alexandria database"}, "values": {"unscreened_plasma_energy_of_free_electrons_eV": 4.61, "least_unscreened_plasma_energy_over_polarisations_eV": 4.4, "polarisation_of_plasmon_and_onset": "along c", "lowest_plasmon_eV": null, "interband_onset_eV": null, "reflectance_percent": {"450 nm": 51, "550 nm": 50, "633 nm": 55, "650 nm": 56}, "permittivity_at_633_nm": {"ε1": -4.1, "ε2": 14}, "interband_ε2": {"0.5 eV": 90, "0.75 eV": 40, "1 eV": 31, "1.25 eV": 23, "1.5 eV": 17, "2 eV": 14, "3 eV": 12, "5 eV": 5.2}, "plasmonic_quality_−ε1/ε2_at_633_nm": 0.29, "colour_CIELAB": {"L*": 77, "a*": 2, "b*": 0, "C*": 2}, "sunlight_absorbed_by_an_opaque_piece_percent": 37, "daylight_through_a_10_nm_film_percent": 30, "width_of_hyperbolic_range_eV": 0.0, "absorption_of_a_small_sphere_in_water_um2_per_um3": {"400 to 700 nm": 19, "700 to 1350 nm": 5.9}, "mean_interband_ε2_from_800_to_2500_nm": 34}, "ground_state": {"method": "r²SCAN", "program": "dft", "energy_above_hull_meV_per_atom": 30, "magnetic_order": "none"}, "notes_on_the_results": {"notes": ["The free electrons' plasma energy is 4.61 eV (4.4 across c and 5.0 along c). The plasmon is given for light polarised along c, where the crystal conducts best. That polarisation's ε₁ first rises through zero at 2.29 eV, but with an ε₂ of 13 that is too damped to count as a plasmon. That polarisation has no plasmon up to 24 eV.", "For light polarised along c, the ε₂ of the transitions between bands is already over 1 at 0.3 eV, the lowest energy that is looked at, so no onset is given.", "At 633 nm, depending on the polarisation, it reflects 55% across c and 53% along c, a contrast of 2 points.", "The absorption of a small sphere of it in water has no strong, clear peak between 0.5 and 5 eV, but rises to 84 μm² per μm³ by 5 eV. The sphere's plasmon needs ε₁ near −3.5 and a small ε₂.", "From 5.70 eV to 6.32 eV, ε₁ is negative for one polarisation and positive for another, and that is the widest of several such stretches. But to count as hyperbolic it has to be larger in size than ε₂ in both, and no such range is 0.05 eV wide. Within that stretch it comes nearest at 6.13 eV, where ε is 0.40 + 3.9i across c and −0.39 + 3.9i along c."]}, "run_times": {"this_property": ["r²SCAN single point with independent-particle optics (10 atoms, 512 k-points, 173 bands, k·p interpolation between the k-points): 2.4 min on 4 vCPUs (AMD EPYC)."]}}